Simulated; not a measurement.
{"formula": "PtTe5", "space_group": "P2/m", "property": "orbital make-up of the electronic states", "method": {"name": "r²SCAN+rVV10, with Löwdin's projections of the states", "program": "our DFT code", "known_error": "In our tests on 61 crystals, our DFT code and VASP agreed within 0.05 eV on a centre and 1 point on a share nine times in ten, but another choice of orbitals often changes a share by 10 to 60% of itself, and typically moves a centre by 0.1 eV, or by 0.3 for an early metal's d and 0.7 for a metal's p."}, "notes": ["Our DFT code projects the states on free atoms' orbitals, made orthogonal by Löwdin's method, and our own script averages over energy, so counts and shares are approximate.", "A shell's centre is the mean energy of the middle 80% of its filled states, over all its element's atoms, and its marks are the means around their 10% and 90% points. Its count includes its share of the bonds, so a formally empty shell has one too.", "Energies are from the Fermi level, and states are counted down to −12 eV, or −17 for Te 5s and Te 5p. A shell may have gaps between its marks, so its centre is a mean and needn't be a level. Weight in a distant band can pull a mark far out, and the centre too.", "Densities of states are of both spins, and are converged to about 5%, except beside narrow peaks and in dips. Those at the Fermi level are averaged over about 0.1 eV, so beside a steep edge they take in its tail.", "The rest of the states lies in shells that aren't named, such as most elements' outer s, or in no orbital, as between the atoms. Most metals' empty p shells aren't projected on, so their neighbours' counts and shares take in part of that weight.", "These states are calculated without spin–orbit coupling, which would split Pt 5d and Te 5p."], "values": {"filled_shells": {"Pt 5d": {"electrons_per_atom": 8.9, "centre_eV": -4.21, "lower_mark_eV": -5.8, "upper_mark_eV": -2.4}, "Te 5s": {"electrons_per_atom": 1.9, "centre_eV": -11.63, "lower_mark_eV": -13.5, "upper_mark_eV": -6.4}, "Te 5p": {"electrons_per_atom": 4.0, "centre_eV": -3.44, "lower_mark_eV": -6.8, "upper_mark_eV": -0.9}}, "states_at_the_fermi_level_per_eV_per_atom": 0.27, "mean_states_per_eV_per_atom_in_ranges_from_the_fermi_level": {"−1.5 to 0 eV": 0.54, "−0.3 to 0 eV": 0.29, "0 to 0.3 eV": 0.19, "0 to 1.5 eV": 0.51}, "shares_at_the_fermi_level_percent": {"Te 5p": 78, "Pt 5d": 12, "Te 5s": 6, "the rest": 4}, "states_at_the_fermi_level_per_eV_per_atom_of_its_element": {"Pt 5d": 0.19, "Te 5s": 0.019, "Te 5p": 0.25}}, "structure": {"cell": {"a": 5.139, "b": 4.115, "c": 8.27, "beta": 91.21}, "sites": [["Pt", "1a", 0, 0, 0], ["Te", "1f", 0, 0.5, 0.5], ["Te", "2m", 0.2623, 0, 0.288], ["Te", "2n", 0.2905, 0.5, 0.8847]], "relaxed_in": "r²SCAN+rVV10", "starting_structure": "a calculated one from the Alexandria database"}, "ground_state": {"method": "r²SCAN+rVV10", "program": "our DFT code", "energy_above_hull_meV_per_atom": 39, "magnetic_order": "none"}, "notes_on_the_results": {"notes": ["Within 1.5 eV of the Fermi level the density of states, per eV and atom and averaged over about 0.1 eV, is highest (0.75) at +0.95 eV. Within 1.5 eV of the Fermi level it is lowest (0.18) at +0.10 eV."]}, "run_times": {"this_property": ["Our DFT code, r²SCAN+rVV10 single point with density of states (6 atoms, 315 k-points, 1,664-point k-mesh for the density of states): 19 s on 16 vCPUs (AMD EPYC)."]}}